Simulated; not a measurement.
{"material": "amorphous Ge₂₈S₅₆Se₁₆", "nominal_atomic_percent": {"Ge": 28.0, "S": 56.0, "Se": 16.0}, "how_its_cells_were_made": "A learned potential (a NEP) cooled 6 melts of about 100 atoms (starting temperature 1200 K) at 0.7 K/ps, under 0.3 GPa, and another, PET-MAD, annealed them. VASP, in r²SCAN+rVV10 without spin, then relaxed each glass's atoms and volume at 0 K. The melts were cooled under a load, which was chosen to bring six trial glasses near their measured densities. So fast a quench leaves more disorder than a real glass has, and the composition may really crystallise or unmix.", "cell": "Number 6 of 6. One cell's values scatter about the glass's.", "atoms_in_the_cell": {"Ge": 28, "S": 56, "Se": 16}, "structure": {"method": "A learned potential's quench, last relaxed in r²SCAN+rVV10 by our DFT code.", "cubic_cell_side_angstrom": 14.246, "positions_angstrom": {"Ge": [[12.33, 4.22, 8.31], [4.64, 0.8, 1.82], [2.87, 6.86, 3.33], [2.59, 8.03, 5.93], [2.29, 8.58, 9.24], [9.65, 5.21, 9.31], [0.85, 12.55, 2.53], [8.7, 12.14, 4.37], [10.17, 10.52, 11.84], [12.92, 11.67, 9.91], [8.23, 9.31, 2.87], [7.36, 2.21, 0.08], [14.2, 6.21, 1.87], [2.04, 4.92, 13.8], [0.68, 3.18, 7.11], [10.1, 1.29, 0.54], [3.76, 1.32, 7.38], [11.12, 9.64, 4.76], [13.9, 9.62, 7.21], [5.63, 13.94, 4.9], [2.45, 1.28, 14.14], [4.6, 6.87, 11.74], [6.97, 4.39, 11.42], [1.98, 11.78, 10.7], [5.88, 13.11, 8.16], [11.29, 13.78, 12.05], [8.06, 13.02, 10.56], [8.21, 7.59, 11.56]], "S": [[5.08, 13.15, 2.9], [14.14, 5.23, 7.51], [12.83, 13.81, 10.47], [13.54, 11.76, 7.77], [1.67, 6.19, 5.1], [1.33, 9.84, 5.77], [13.97, 13.84, 1.09], [12.95, 6.05, 0.04], [0.92, 13.91, 13.67], [4.46, 0.27, 13.93], [4.99, 12.31, 6.3], [2.59, 7.77, 11.28], [12.94, 5.83, 3.69], [12.11, 8.51, 6.44], [4.22, 5.1, 2.85], [0.81, 2.7, 4.89], [2.04, 10.39, 14.14], [0.1, 8.24, 8.9], [9.27, 3.35, 0.25], [11.9, 1.15, 13.44], [5.26, 5.31, 10.3], [14.22, 0.84, 4.76], [8.05, 12.62, 8.36], [6.05, 2.74, 12.59], [9.95, 8.48, 12.71], [11.29, 11.87, 13.23], [6.09, 13.73, 11.27], [8.21, 3.57, 9.76], [5.7, 1.08, 8.41], [1.82, 13.97, 10.01], [11.0, 10.55, 9.78], [9.77, 12.23, 2.38], [0.09, 10.78, 11.36], [13.54, 11.62, 3.84], [3.63, 7.53, 7.83], [11.62, 4.9, 10.33], [2.56, 11.32, 1.64], [5.97, 5.63, 3.77], [9.69, 8.06, 4.01], [4.06, 8.48, 4.31], [8.23, 0.13, 0.12], [1.41, 7.9, 1.98], [8.12, 5.73, 12.76], [4.42, 1.55, 5.21], [8.9, 10.71, 1.27], [8.72, 7.25, 9.41], [2.79, 10.71, 8.89], [2.06, 2.96, 12.7], [7.29, 6.1, 2.28], [2.58, 1.64, 2.08], [1.36, 4.45, 1.65], [10.88, 1.18, 2.64], [6.89, 8.01, 1.64], [10.33, 11.48, 5.77], [8.09, 11.2, 11.81], [7.11, 10.6, 4.31]], "Se": [[12.36, 2.75, 2.23], [1.62, 13.59, 4.57], [5.05, 12.11, 10.17], [10.35, 4.77, 7.1], [13.15, 2.0, 8.12], [3.36, 11.37, 12.61], [6.11, 8.71, 11.75], [7.98, 0.04, 5.1], [4.19, 6.03, 13.92], [11.25, 4.85, 2.67], [2.08, 13.84, 7.81], [0.39, 6.43, 12.88], [6.25, 2.49, 2.16], [2.84, 3.35, 8.11], [9.48, 0.57, 10.97], [12.46, 9.93, 2.84]]}}, "density": {"method": "The volume that VASP's r²SCAN+rVV10 gave after the learned potential's quench.", "known_error": "It was about 4% under the measured density in 32 chalcogenide glasses and films.", "g_per_cm3": 2.92}, "thermal_conductivity": {"method": "Calculated by the harmonic theory of Allen and Feldman, in r²SCAN+rVV10 without spin, by our plane-wave PAW DFT code. That relaxed the cell's atoms again at its volume, to 0.003 eV/Å, and found its force constants by perturbation theory, at 300 eV and Γ. They were interpolated to 4×4×4 wavevectors, with the long-ranged forces of the Born charges. A mode's diffusivity sums its couplings to the others by the heat flux, and we gave that sum's delta function a Gaussian's standard deviation of 0.57 meV, which is four spacings of the lower half of the modes. The modes have Bose–Einstein statistics, and the structure is frozen at every temperature. Anharmonicity, the long free paths of sound waves, any electrons' heat and a film's interfaces are left out.", "known_error": "It usually reads low, and it failed its check on changes. For about 35 chalcogenide glasses and films at room temperature, it gave a median of about 0.75 of the measured value, and 0.6 to 1.15 for eight in ten. Most bulk selenides read about 0.7, as did Ge₂Sb₂Te₅, the best-measured film, while one laboratory's films and two Te-rich glasses mostly read high. It followed the changes among bulk Ge–Ga–Se glasses, but among like tellurides it did worse than assuming none. Other temperatures are unchecked, and many such glasses soften or crystallise below 600 K.", "at_300_k_w_per_m_k": 0.197, "along_x_y_and_z_at_300_k_w_per_m_k": [0.242, 0.171, 0.178], "by_temperature_w_per_m_k": {"100 K": 0.159, "150 K": 0.178, "200 K": 0.187, "250 K": 0.193, "300 K": 0.197, "400 K": 0.201, "500 K": 0.202, "600 K": 0.204}}, "dielectric_response": {"method": "Perturbation theory in r²SCAN+rVV10 by our DFT code, on one shifted k-point, with the ions' part from the harmonic modes at Γ. One soft mode can dominate that part in a cell.", "known_error": "These weren't checked against measurements, and defect levels in a quenched cell's gap can inflate them. In 99 chalcogenide cells the electronic constant was a median 6% above that of a method in VASP, and the static one 9%.", "electronic_dielectric_constant": 4.79, "static_dielectric_constant": 6.39, "mean_born_charges_e": {"Ge": 2.54, "S": -1.09, "Se": -0.64}}, "run_times": ["r²SCAN+rVV10 relaxation, perturbation theory with a field and Allen–Feldman sums in our DFT code (100 atoms): 671 s on 16 vCPUs (AMD EPYC)."]}